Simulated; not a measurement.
{"formula": "Mg2Sn", "space_group": "Fm-3m", "property": "refractive index and optical absorption", "method": {"name": "r²SCAN by independent particles, moved to HSE06's gap, without excitons, local fields, phonons or spin–orbit coupling", "program": "dft", "known_error": "In our tests on 54 crystals with direct gaps over 1.2 eV, it missed the refractive index measured below the gap by 3% on average, while Abbe numbers were about a quarter too high, and absorption near the edge was often only half the measured."}, "notes": ["The remaining notes are on the crystal's structure and ground state.", "With spin–orbit coupling a gap in r²SCAN is usually too narrow, so it needn't be nearer the real one than the gap without."], "caution": "Some of these results are doubtful; see the notes after them.", "structure": {"cell": {"a": 6.761}, "sites": [["Mg", "8c", 0.25, 0.25, 0.25], ["Sn", "4a", 0, 0, 0]], "relaxed_in": "r²SCAN", "starting_structure": "a measured one from the Crystallography Open Database"}, "values": {"refractive_index_at_long_wavelengths": 3.93, "electronic_permittivity": 15.4, "refractive_index_at_589_nm": 6.39, "abbe_number": null, "onset_of_direct_absorption_at_1_per_μm_eV": 2.05, "onset_above_band_gap_eV": 1.85, "onset_of_direct_absorption_at_10_per_μm_eV": 2.05, "direct_absorption_at_589_nm_per_μm": 21, "efficiency_of_an_ideal_solar_cell_0.5_μm_thick_by_direct_absorption_percent": 0.1}, "measured": ["The measured electronic permittivity is 16.4, from the near-infrared refractive index (quoted by Geick, MIT Research Laboratory of Electronics Quarterly Progress Report No. 79, 1965).", "Measured: electronic permittivity 15.5.", "Measured: refractive index 4.2 (at 550 nm, approximate value).", "Measured: refractive index 3.94."], "ground_state": {"method": "r²SCAN", "program": "dft", "energy_above_hull_meV_per_atom": 0, "magnetic_order": "none"}, "notes_on_the_results": {"notes": ["Every transition is moved up by 0.03 eV, which makes the least direct gap 2.05 eV, as in HSE06. The band gap in HSE06 is 0.20 eV, and without phonons nothing is absorbed between the two.", "The transition across r²SCAN's least direct gap, at L, is allowed: its Kane energy 2|p|²/m is 12 eV, as a mean over polarisations. That is summed over the 2 transitions within about 0.03 eV of the lowest.", "Up to 9 eV, the mean ε₂, smoothed, has a peak of 67 at 2.7 eV.", "Light of 589 nm lies above the direct gap, so the index there is the real part of a complex one, which we haven't tested and which can change fast with the wavelength. The index rises by 2.1701 from 656 to 486 nm, for an Abbe number of 2.5, which doesn't count, since the crystal absorbs at or near those wavelengths.", "Sunlight (AM1.5G) offers 69.0 mA/cm² above the band gap of 0.20 eV, of which a film 500 nm thick on a mirror, with no reflection at its front, absorbs 13.6. With only the radiative loss of a perfect absorber with that gap, a film's efficiency would be 0.1%. That counts only direct absorption. With so indirect a gap a real film also absorbs with a phonon's help, as silicon does, and could be far more efficient.", "Spin–orbit coupling, which is left out, leaves little or no band gap, and may move the onsets too. A solar cell's efficiency could be far from this one.", "The onsets share the error of HSE06's gap. In our tests on 27 semiconductors to which it gave under 1 eV, HSE06 missed the measured gap by 0.2 eV on average.", "The remaining notes are on the crystal's structure and ground state.", "In r²SCAN, a gap as narrow as this crystal's is often half the real one, or less."]}, "run_times": {"this_property": ["HSE06 single point with band energies (3 atoms, 6×6×6 k-mesh, bands at 2 k-points): 8 s on 16 vCPUs (Intel Xeon).", "r²SCAN single point with independent-particle optics, 2 runs (3 atoms, 432 k-points): 2 s (1 k-point for the optics, 7 empty bands) and 10 s (15 empty bands) on 4 vCPUs (Intel Xeon).", "Together these used 2.9 vCPU-minutes."]}}